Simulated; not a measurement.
{"material": "amorphous SiO₂/largely crystalline HfO₂ with an oxide layer of 75% Pb and 25% Ce", "family": "dipole layers between amorphous silica and largely crystalline hafnia", "design": {"dopant": "Pb", "codopant": "Ce", "share": 25}, "added_cations_1e14_per_cm2": {"Ce": 1.81, "Pb": 5.44}, "method": "Learned potentials made this structure. NEP89 quenched the two films, and PET-MAD relaxed them, and then, with every mass set to 25 u, melted the middle of the stack at 5000 K, held it at 3200 K for 4.5 ps, cooled it to 1400 K in 9 ps and then to 100 K, and relaxed it. r²SCAN at 500 eV (PAW, Γ point, dipole correction) then relaxed it for up to 12 steps, towards 0.12 eV/Å. Atoms tagged 0 stayed where the potentials put them, and those tagged 2 moved as one body. The undoped stacks' and crystalline oxides' values were calculated beforehand in the DFT code, with the same PAW files. A threshold shift is the vacuum step of a blank, which is the same stack with a layer of HfO₂, less this stack's.", "check_against_measurements": "This method missed its check: for six elements, differences between mean shifts were 0.32 V off, where 0.25 was allowed and predicting no change gives 0.44. That supports a large change's direction, and not its size. The other quantities are unchecked. No measured shift was compared for Ce. No measured shift was compared for Pb.", "limits": "There is no silicon channel, gate metal or fixed charge, and the layer was put at the interface by hand. The potentials have no explicit long-range electrostatics. PET-MAD's energies favour large dipoles more than r²SCAN's do, so it probably exaggerates differences between layers. The slab's free faces can set its gap. The melt's height is fixed by an assumed volume for each oxide, which the added thickness mostly repeats.", "note": "This is one small glass. Its step scatters from glass to glass by 0.6 to 1.2 V, depending on the layer, so only the mean of many is a prediction. A state's shares are as the DFT code divides it among the atoms, and another division would give other shares.", "zero_of_the_shifts": "The blank only adds HfO₂ to HfO₂, which should shift nothing, yet its vacuum step lies 0.26 ± 0.05 V from that of the stack with no layer, for an unknown cause. So the zero of these shifts is unsure by about that much, and those from the blank were mostly more negative than the measured ones.", "threshold_shift_of_all_cells_V": {"mean": -0.707, "standard_error": 0.065, "cells": 122, "mean_from_the_stack_with_no_layer": -0.448}, "r2SCAN": {"vacuum_step_hafnia_less_silica_eV": -1.984, "slab_gap_eV": 1.109, "highest_filled_state_shares": {"Si": 0.03, "O": 0.69, "Hf": 0.0, "Pb": 0.26, "Ce": 0.02}, "lowest_empty_state_shares": {"Si": 0.0, "O": 0.03, "Hf": 0.0, "Pb": 0.0, "Ce": 0.96}, "threshold_shift_V": 0.44, "largest_force_left_eV_per_angstrom": 0.078, "dopants": {"Ce": {"effective_coordination_number": 4.06, "oxygen_bond_angstrom": 2.177, "share_of_its_oxygens_on_Si": 0.38, "share_of_its_oxygens_on_Hf": 0.5}, "Pb": {"effective_coordination_number": 3.1, "oxygen_bond_angstrom": 2.297, "share_of_its_oxygens_on_Si": 0.6, "share_of_its_oxygens_on_Hf": 0.33}}, "Si_O_Si_bridges": 41, "oxygens_on_one_Si": 14, "O_O_bonds": 0}, "structure_from_the_learned_potentials": {"cell_angstrom": [10.5, 10.5, 30.0], "elements": "Si O Si Si Si O O O O Si O O Si O O O O O Si O O Si O O Si Si O Si O Si O O O O Si O O Si O Si O O O Si Si O Si Si Si O Si O O O Si O O O O O O O O Si O O O O O Si O O Hf O Hf O O O O O O Hf O O O Hf Hf O Hf O O Hf Hf Hf O O Hf O Hf O O Hf Hf Hf O Hf O O O Hf O O Hf Hf Hf O O O O O O Hf O O Hf O O O O O O O O O O Hf O O Hf Hf O O O O O O Pb O Pb O Pb Pb O Ce Pb Pb O O O O O Ce", "tags": "000010011100010000011100110110011101101110000110110000111001101111001000221212122212212122222111211121122122221122122121122111222221111112111111111111111111111111", "positions_angstrom": [[8.664, 9.329, 6.421], [10.185, 8.838, 6.36], [7.684, 6.596, 6.274], [7.259, 2.282, 8.7], [7.692, 8.807, 11.85], [2.057, 10.131, 6.342], [5.978, 1.662, 7.906], [4.032, 5.504, 13.523], [6.2, 9.208, 12.434], [2.786, 2.35, 9.292], [9.453, 3.037, 5.427], [3.985, 9.291, 7.817], [4.941, 5.082, 6.447], [10.013, 10.213, 9.744], [10.035, 4.465, 7.676], [1.264, 8.725, 8.406], [8.048, 9.364, 7.941], [1.68, 3.224, 8.473], [7.469, 8.053, 8.74], [7.658, 3.743, 16.255], [3.442, 7.486, 9.585], [4.669, 9.401, 11.828], [6.226, 5.941, 5.931], [8.746, 0.332, 5.811], [5.288, 4.363, 9.362], [8.258, 6.042, 12.939], [8.416, 2.32, 7.585], [9.09, 0.692, 10.679], [4.138, 3.213, 9.51], [5.539, 1.998, 6.36], [4.389, 0.881, 6.09], [0.122, 7.688, 10.521], [0.9, 6.125, 12.518], [7.79, 1.3, 9.884], [3.386, 0.126, 7.131], [4.001, 8.023, 12.366], [0.524, 5.084, 10.086], [2.026, 5.938, 6.295], [8.54, 10.174, 11.877], [6.861, 10.334, 17.686], [6.778, 3.703, 9.271], [6.88, 1.986, 5.438], [7.811, 8.13, 5.673], [4.512, 8.522, 9.118], [0.859, 4.606, 8.59], [9.89, 1.866, 11.39], [2.299, 0.552, 11.767], [1.22, 8.806, 6.784], [0.023, 6.19, 11.186], [5.281, 5.172, 10.749], [9.922, 4.499, 6.047], [8.8, 5.603, 5.652], [1.813, 5.718, 7.896], [5.887, 7.891, 8.6], [8.542, 5.032, 15.762], [2.367, 1.856, 10.779], [8.152, 7.702, 12.986], [4.932, 5.23, 8.051], [3.539, 5.602, 5.829], [1.78, 9.757, 10.905], [1.522, 0.88, 13.134], [0.9, 5.006, 5.531], [4.899, 9.614, 10.257], [0.692, 9.086, 9.879], [7.751, 8.179, 10.349], [2.196, 1.922, 17.336], [4.967, 3.49, 6.136], [1.839, 7.519, 6.042], [6.713, 5.602, 13.078], [8.409, 1.913, 6.014], [7.998, 6.759, 7.888], [3.024, 1.074, 8.375], [6.289, 5.242, 23.047], [7.401, 3.492, 22.756], [1.847, 8.756, 19.117], [10.122, 10.49, 22.559], [3.166, 7.257, 19.792], [7.732, 1.743, 24.57], [1.516, 3.336, 14.936], [4.923, 1.74, 24.522], [10.121, 3.485, 22.555], [3.625, 10.49, 24.146], [3.001, 10.25, 19.916], [2.153, 10.489, 22.754], [7.403, 10.495, 22.757], [9.975, 7.079, 20.508], [1.038, 1.74, 23.036], [6.115, 5.263, 20.976], [1.039, 8.74, 23.038], [2.481, 8.741, 24.568], [2.48, 1.742, 24.562], [8.877, 3.49, 24.144], [1.039, 5.238, 23.037], [10.074, 3.682, 20.479], [8.902, 2.211, 19.821], [4.908, 8.936, 15.172], [6.29, 8.744, 23.045], [8.876, 8.738, 20.332], [5.3, 3.459, 20.343], [6.149, 1.641, 20.928], [4.873, 10.493, 22.563], [2.146, 5.486, 19.161], [0.883, 3.539, 16.851], [8.876, 10.492, 24.146], [7.734, 5.241, 24.573], [4.767, 8.341, 17.055], [10.175, 1.741, 24.515], [4.924, 5.241, 24.521], [2.152, 6.99, 22.755], [6.287, 1.743, 23.046], [5.786, 7.009, 18.482], [6.956, 8.919, 16.925], [3.626, 6.989, 24.147], [3.623, 3.49, 24.146], [9.583, 0.134, 20.251], [10.12, 6.989, 22.555], [4.923, 8.74, 24.518], [3.808, 2.098, 19.984], [2.48, 5.24, 24.567], [0.558, 10.429, 18.931], [4.065, 4.868, 19.46], [8.879, 6.99, 24.146], [7.733, 8.746, 24.572], [1.085, 3.566, 19.075], [2.013, 1.531, 19.286], [2.247, 5.055, 17.262], [4.872, 6.99, 22.562], [10.175, 5.238, 24.512], [4.872, 3.49, 22.563], [2.152, 3.492, 22.75], [10.175, 8.735, 24.514], [9.847, 2.306, 17.12], [9.96, 5.043, 16.529], [5.398, 10.158, 18.439], [0.722, 1.707, 20.903], [5.043, 6.874, 20.358], [6.408, 3.423, 18.672], [7.401, 6.994, 22.762], [4.906, 0.106, 20.404], [8.042, 2.342, 17.827], [0.694, 7.043, 18.851], [0.983, 5.329, 20.94], [2.911, 8.783, 17.43], [4.59, 3.45, 15.76], [3.832, 0.203, 12.31], [7.435, 6.207, 16.093], [8.047, 7.29, 17.958], [4.587, 6.568, 16.09], [1.916, 5.699, 14.568], [9.021, 5.311, 20.077], [5.349, 3.905, 12.653], [10.173, 1.939, 13.55], [8.067, 0.211, 18.716], [5.402, 4.703, 16.992], [3.201, 1.65, 15.296], [3.12, 6.085, 11.136], [0.898, 8.621, 20.969], [5.72, 8.752, 20.859], [8.992, 5.732, 11.54], [6.878, 1.129, 16.742], [8.98, 5.256, 14.175], [5.325, 7.256, 14.044]]}, "structure_after_r2SCAN": {"cell_angstrom": [10.5, 10.5, 30.0], "elements": "Si O Si Si Si O O O O Si O O Si O O O O O Si O O Si O O Si Si O Si O Si O O O O Si O O Si O Si O O O Si Si O Si Si Si O Si O O O Si O O O O O O O O Si O O O O O Si O O Hf O Hf O O O O O O Hf O O O Hf Hf O Hf O O Hf Hf Hf O O Hf O Hf O O Hf Hf Hf O Hf O O O Hf O O Hf Hf Hf O O O O O O Hf O O Hf O O O O O O O O O O Hf O O Hf Hf O O O O O O Pb O Pb O Pb Pb O Ce Pb Pb O O O O O Ce", "tags": "000010011100010000011100110110011101101110000110110000111001101111001000221212122212212122222111211121122122221122122121122111222221111112111111111111111111111111", "positions_angstrom": [[8.664, 9.329, 6.421], [10.185, 8.838, 6.36], [7.684, 6.596, 6.274], [7.259, 2.282, 8.7], [7.711, 8.888, 11.825], [2.057, 10.131, 6.342], [5.978, 1.662, 7.906], [4.042, 5.612, 13.518], [6.218, 9.288, 12.398], [2.794, 2.357, 9.282], [9.453, 3.037, 5.427], [3.985, 9.291, 7.817], [4.941, 5.082, 6.447], [10.037, 10.263, 9.712], [10.035, 4.465, 7.676], [1.264, 8.725, 8.406], [8.048, 9.364, 7.941], [1.68, 3.224, 8.473], [7.469, 8.053, 8.74], [7.655, 3.931, 16.229], [3.428, 7.509, 9.608], [4.676, 9.467, 11.811], [6.226, 5.941, 5.931], [8.746, 0.332, 5.811], [5.295, 4.363, 9.36], [8.267, 6.148, 12.918], [8.416, 2.32, 7.585], [9.115, 0.741, 10.643], [4.147, 3.214, 9.503], [5.539, 1.998, 6.36], [4.389, 0.881, 6.09], [0.106, 7.735, 10.513], [0.904, 6.169, 12.481], [7.782, 1.3, 9.88], [3.386, 0.126, 7.131], [4.007, 8.096, 12.367], [0.524, 5.113, 10.079], [2.026, 5.938, 6.295], [8.585, 10.235, 11.859], [6.921, 10.548, 17.647], [6.787, 3.711, 9.262], [6.88, 1.986, 5.438], [7.811, 8.13, 5.673], [4.512, 8.522, 9.118], [0.859, 4.606, 8.59], [9.9, 1.943, 11.322], [2.294, 0.595, 11.758], [1.22, 8.806, 6.784], [0.015, 6.234, 11.158], [5.288, 5.175, 10.751], [9.922, 4.499, 6.047], [8.8, 5.603, 5.652], [1.813, 5.718, 7.896], [5.887, 7.891, 8.6], [8.546, 5.207, 15.74], [2.356, 1.892, 10.771], [8.196, 7.8, 12.964], [4.932, 5.23, 8.051], [3.539, 5.602, 5.829], [1.775, 9.79, 10.913], [1.517, 0.957, 13.12], [0.9, 5.006, 5.531], [4.886, 9.637, 10.239], [0.696, 9.121, 9.868], [7.747, 8.214, 10.348], [2.254, 2.151, 17.292], [4.967, 3.49, 6.136], [1.839, 7.519, 6.042], [6.726, 5.706, 13.076], [8.409, 1.913, 6.014], [7.998, 6.759, 7.888], [3.024, 1.074, 8.375], [6.345, 5.479, 23.002], [7.457, 3.729, 22.712], [1.929, 8.985, 19.067], [10.178, 10.726, 22.514], [3.232, 7.478, 19.746], [7.788, 1.98, 24.526], [1.54, 3.553, 14.892], [4.979, 1.976, 24.478], [10.177, 3.722, 22.51], [3.681, 10.726, 24.101], [3.068, 10.482, 19.878], [2.209, 10.725, 22.709], [7.458, 10.731, 22.712], [10.047, 7.318, 20.461], [1.093, 1.976, 22.991], [6.154, 5.501, 20.931], [1.095, 8.976, 22.994], [2.537, 8.977, 24.524], [2.536, 1.979, 24.517], [8.933, 3.726, 24.099], [1.095, 5.475, 22.992], [10.132, 3.911, 20.439], [8.975, 2.433, 19.772], [4.927, 9.103, 15.098], [6.346, 8.98, 23.0], [8.946, 8.966, 20.273], [5.355, 3.692, 20.303], [6.212, 1.878, 20.883], [4.929, 10.729, 22.518], [2.203, 5.708, 19.105], [0.913, 3.744, 16.807], [8.932, 10.728, 24.101], [7.79, 5.477, 24.528], [4.842, 8.569, 16.991], [10.231, 1.977, 24.47], [4.979, 5.478, 24.477], [2.207, 7.226, 22.71], [6.343, 1.979, 23.001], [5.859, 7.243, 18.436], [7.019, 9.154, 16.848], [3.682, 7.225, 24.102], [3.679, 3.726, 24.101], [9.67, 0.354, 20.204], [10.176, 7.225, 22.51], [4.979, 8.976, 24.474], [3.867, 2.328, 19.946], [2.536, 5.476, 24.523], [0.629, 10.655, 18.874], [4.136, 5.084, 19.362], [8.935, 7.227, 24.102], [7.789, 8.983, 24.528], [1.132, 3.786, 19.026], [2.077, 1.756, 19.243], [2.259, 5.288, 17.211], [4.928, 7.227, 22.517], [10.231, 5.474, 24.467], [4.928, 3.726, 22.519], [2.208, 3.728, 22.706], [10.231, 8.972, 24.47], [9.882, 2.51, 17.059], [9.948, 5.238, 16.54], [5.472, 10.354, 18.412], [0.79, 1.937, 20.86], [5.111, 7.124, 20.308], [6.482, 3.663, 18.65], [7.457, 7.23, 22.718], [4.965, 0.343, 20.365], [8.086, 2.543, 17.793], [0.769, 7.278, 18.805], [1.06, 5.548, 20.896], [3.008, 9.051, 17.402], [4.628, 3.663, 15.751], [3.835, 0.265, 12.29], [7.443, 6.394, 16.043], [8.131, 7.517, 17.864], [4.624, 6.764, 16.086], [1.912, 5.892, 14.528], [9.094, 5.549, 20.07], [5.366, 3.986, 12.692], [10.201, 2.093, 13.463], [8.143, 0.424, 18.658], [5.439, 4.912, 16.992], [3.233, 1.877, 15.238], [3.116, 6.08, 11.112], [0.967, 8.861, 20.923], [5.787, 8.986, 20.825], [8.985, 5.786, 11.526], [6.89, 1.354, 16.723], [9.004, 5.392, 14.162], [5.316, 7.356, 14.016]]}, "run_times": ["melt and quench of 2 cells with the learned potential PET-MAD, 64 runs (162 atoms): 2,190 to 7,304 s each on 4 vCPUs (AMD EPYC, Intel Xeon).", "r²SCAN relaxation, 128 runs (162 atoms): 320 to 14,587 s each on 16 vCPUs (AMD EPYC, Intel Xeon).", "HSE06 single point, 3 runs (162 atoms): 591 to 923 s each on 16 vCPUs (AMD EPYC)."]}